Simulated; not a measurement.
{"formula": "Ba2Pt", "space_group": "P4_2/mnm", "property": "optical response and colour of a metal", "method": {"name": "r²SCAN", "program": "dft", "known_error": "In our tests on 21 metals, its reflectance near 633 nm missed the measured one by 4 percentage points in the median, but by 19 to 28 in copper, TiN and AuAl₂, and in an earlier test by 38 in VN."}, "notes": ["The spectrum is that of independent particles, without local fields or spin–orbit coupling. The free electrons' damping isn't calculated, but taken as 0.1 eV. The transitions between bands are smeared by 0.1 eV, and their lifetimes, which would smooth peaks and dips, are left out.", "A reflectance is a flat surface's at normal incidence, and the colour is that of its mirror reflection in daylight. They and ε are means over polarisations. The film is free-standing and has that mean ε, and the sunlight is AM1.5G. The sphere is far smaller than the wavelength, and a value for a range is a mean over photon energy. The dip is the lowest clear local minimum from 390 to 750 nm, and its place is only rough.", "The lowest plasmon is taken as the first energy at which ε₁ rises through zero with an ε₂ under 2, or under 5 if that zero is sharp. The strongest peak of energy loss can lie far higher."], "values": {"unscreened_plasma_energy_of_free_electrons_eV": 2.03, "least_unscreened_plasma_energy_over_polarisations_eV": 1.97, "polarisation_of_plasmon_and_onset": "none, as they are those of the mean ε", "lowest_plasmon_eV": 6.55, "interband_onset_eV": null, "reflectance_percent": {"450 nm": 17, "550 nm": 44, "633 nm": 55, "650 nm": 57}, "permittivity_at_633_nm": {"ε1": -4.7, "ε2": 8.4}, "dip_in_reflectance": {"wavelength_nm": 440, "reflectance_percent": 17}, "interband_ε2": {"0.5 eV": 13, "0.75 eV": 27, "1 eV": 23, "1.25 eV": 21, "1.5 eV": 16, "2 eV": 7.7, "3 eV": 3.9, "5 eV": 4.2}, "plasmonic_quality_−ε1/ε2_at_633_nm": 0.56, "colour_CIELAB": {"L*": 72, "a*": 2, "b*": 35, "C*": 35}, "sunlight_absorbed_by_an_opaque_piece_percent": 54, "daylight_through_a_10_nm_film_percent": 58, "width_of_hyperbolic_range_eV": 0.0, "absorption_of_a_small_sphere_in_water_um2_per_um3": {"400 to 700 nm": 30, "700 to 1350 nm": 7.4}, "mean_interband_ε2_from_800_to_2500_nm": 21}, "structure": {"cell": {"a": 7.509, "c": 4.646}, "sites": [["Ba", "4f", 0.2998, 0.2998, 0], ["Pt", "2a", 0, 0, 0]], "relaxed_in": "r²SCAN", "starting_structure": "a calculated one from the Alexandria database"}, "ground_state": {"method": "r²SCAN", "program": "dft", "energy_above_hull_meV_per_atom": 0, "magnetic_order": "none"}, "notes_on_the_results": {"notes": ["The free electrons' plasma energy is 2.03 eV (2.1 across c and 2.0 along c). The mean ε₁ first rises through zero at 0.37 eV, but with an ε₂ of 18 that is too damped to count as a plasmon. The lowest zero that is sharp, or has little loss, is the plasmon at 6.55 eV. By axis, the lowest plasmons are: 6.39 eV (a zero at 0.38 eV is too damped) across c and 2.48 eV (a zero at 0.35 eV is too damped) along c.", "Up to 8 eV, the mean ε₂ of the transitions between bands has local peaks of 29 at 0.8 eV, 8.3 at 3.9 eV and 2.4 at 7.3 eV. It is already over 1 at 0.3 eV, the lowest energy that is looked at, so no onset is given. A clear window, in which it stays under 1 just above the plasmon, is looked for only where the plasmon lies under 5 eV.", "At 633 nm, depending on the polarisation, it reflects 56% across c and 52% along c, a contrast of 4 points.", "Between 0.5 and 5 eV, a small sphere of it in water absorbs with its most prominent peak at 2.36 eV, where its cross-section for each volume is 51 μm² per μm³ and ε is −1.8 + 3.9i for the polarisation that absorbs most. By 5 eV that cross-section has risen further, to 102. The sphere's plasmon needs ε₁ near −3.5 and a small ε₂.", "From 0.89 eV to 1.61 eV, ε₁ is negative for one polarisation and positive for another, and that is the widest of several such stretches. But to count as hyperbolic it has to be larger in size than ε₂ in both, and no such range is 0.05 eV wide. Within that stretch it comes nearest at 1.18 eV, where ε is 6.5 + 23i across c and −5.4 + 20i along c.", "The remaining notes are on the crystal's structure and ground state.", "The crystal's relaxation began in space group Pnnm with 6 atoms in the primitive cell, and ended within 0.03 Å of the higher symmetry of space group P4_2/mnm."]}, "run_times": {"this_property": ["r²SCAN single point with independent-particle optics (6 atoms, 224 k-points, 112-point k-mesh for the optics, 138 bands, k·p interpolation between the k-points): 36 s on 4 vCPUs (AMD EPYC)."]}}